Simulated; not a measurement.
{"formula": "Sr2Bi2O2S3", "space_group": "C2/m", "property": "point defect", "of": {"defect": "F on O's site"}, "method": {"name": "r²SCAN supercell at one k-point, searched from several starting structures in PBEsol, relaxed in VASP, given its energies by single points in our DFT code, corrected for its size, and set against HSE06's band edges", "program": "VASP 6.6.1 for the supercells' structures, with our DFT code for their energies, our DFT code for the band edges and the permittivity, and pydefect 0.10.1 for the correction", "known_error": "Twenty donors' levels were 0.15 eV from measured ones on average, but the seven deeper than 0.1 eV were 0.4 off and the worst 1.4; formation energies were 0.5 eV off for Schottky and Frenkel pairs, nearly all in halides, and a like calculation of neutral oxygen vacancies was 0.8 eV off. All those tests but the oxygen vacancies' had VASP's energies for the supercells, and not our DFT code's. The cells weren't relaxed again in our DFT code, which would usually change the energies only slightly. A capture's relaxation and emission peak are more sensitive to that."}, "notes": ["Charges from +1 to −1 were calculated, in a supercell of 54 atoms whose images lie 10.0 Å apart. There, at one mean-value k-point, away from Γ, VASP relaxed eleven defect structures with PBEsol, and then, with r²SCAN, the best at each charge that the defect held. A relaxation stops, often at its first step in the second functional, once it is predicted to gain under 4 meV more in the first or 8 meV in the second, and that gain is counted. One that runs out of steps may have up to 50 meV left. The size correction (after Kumagai and Oba) uses a static permittivity of 12 to 109 by axis.", "The remaining notes are on the crystal's structure and ground state.", "Without spin–orbit coupling, the gap in r²SCAN of a compound of Pb, Bi or Po can be far wider than the real one, as it is in PbTe and Bi₂Te₃.", "With spin–orbit coupling a gap in r²SCAN is usually too narrow, so it needn't be nearer the real one than the gap without."], "caution": "Some of these results are doubtful; see the notes after them.", "values": {"host_band_gap_eV": 2.08, "stable_charges": [1, 0, -1], "transition_levels": [{"charges": "+1/0", "above_valence_band_eV": 1.54, "below_conduction_band_eV": 0.54, "kind": "electron localised at the defect"}, {"charges": "0/-1", "above_valence_band_eV": null, "below_conduction_band_eV": null}], "formation_energy_with_fermi_level_at_valence_band_top_eV": {"+1": -0.52, "0": 1.02, "-1": 2.87}, "formation_energy_with_fermi_level_in_mid_gap_eV": 0.52, "growth_for_these_energies": {"favours_the_defect": "most", "chemical_potentials_from_elements_at_0_K_eV": {"F": -4.28, "O": -2.41}, "in_equilibrium_with": ["elemental Bi", "solid SrS from the Materials Project", "solid SrF₂ from the Materials Project", "solid SrBiS₂F from the Materials Project"]}, "unpaired_electrons": {"+1": 0, "0": 1, "-1": 0}, "capture_of_a_carrier": {"charge_before": 0, "captures": "hole", "zero_phonon_line_eV": 1.54, "relaxation_energy_eV": 1.01, "mean_phonon_energy_meV": 20, "huang_rhys_factor": 51.9, "classical_barrier_to_nonradiative_capture_eV": 0.07, "emission_peak_if_radiative_eV": null, "emission_width_at_300_K_eV": null}}, "structure": {"cell": {"a": 13.143, "b": 3.981, "c": 9.514, "beta": 124.19}, "sites": [["Sr", "4i", 0.0981, 0, 0.3913], ["Bi", "4i", 0.3079, 0, 0.8642], ["O", "4i", 0.313, 0, 0.6509], ["S", "2a", 0, 0, 0], ["S", "4i", 0.3705, 0, 0.2865]], "relaxed_in": "r²SCAN", "starting_structure": "a calculated one, made by putting other elements into a structure from the Materials Project or the Crystallography Open Database and relaxing it with the learned potential PET-OMat"}, "ground_state": {"method": "r²SCAN", "program": "our DFT code", "energy_above_hull_meV_per_atom": 0, "magnetic_order": "none"}, "notes_on_the_results": {"notes": ["Aligned by the mean electrostatic potential, HSE06's valence-band top lies 0.25 eV below r²SCAN's, and its conduction-band bottom 0.04 eV above r²SCAN's, whose gap is 1.78 eV with the supercell's settings. These values leave out spin–orbit coupling, which narrows the ground state's gap by 0.47 eV. Unless it is said below, a deep level stays put while those edges move, so its depth changes by that edge's shift.", "The formation energies and levels are from single points in our DFT code with r²SCAN, at the same k-point, on the structures that VASP relaxed: the perfect cell's and the defect's at charges of +1, 0 and −1, and also as the trapped electron distorts it. The elements' energies are our DFT code's too, as the chemical potentials are. The structures, the spins, the orbitals that decide which states count and the relaxation that follows a capture are VASP's. So are r²SCAN's own gap and band edges above.", "At the level (+1/0) the electron is localised on a single Bi (one with 1 F and 5 S neighbours). Its energy is taken from the orbital that it fills, in the distorted cell with that orbital empty, since r²SCAN would spread it out, and moves with the conduction-band bottom from r²SCAN to HSE06. The level (0/−1) isn't settled, since if the localised electron comes out too deep, it comes out too near the conduction band. The crossing (+1/−1) doesn't depend on that, and lies 1.70 eV above the valence-band top.", "At a charge of +1, it has 3 Sr at 2.46 to 2.56 Å and 1 Bi at 2.48 Å, where O had 1 Bi at 2.07 Å and 3 Sr at 2.45 to 2.50 Å. At a charge of −1, it has 3 Sr at 2.35 to 2.44 Å, where O had 1 Bi at 2.07 Å and 3 Sr at 2.45 to 2.50 Å (of which 1 Bi is now 2.99 Å away), and lies 0.4 Å off the site. At a charge of 0 the defect has the localised electron. 60% of its orbital is on one Bi, with 9% on one S nearby. The Bi's bond to F, of 2.48 Å, lengthens by 0.30 Å, and its 5 bonds to S, of 2.77 to 2.84 Å, change by between −0.09 and +0.75 Å. The Bi moves 0.25 Å relative to those neighbours.", "At a charge of 0 the defect can capture a hole from the valence-band top, which frees 1.54 eV. The atoms then move, by 6.9 amu^½ Å in mass-weighted distance, and give 1.01 eV to phonons, so the emission peaks at 0.53 eV. Of that relaxation, 0.22 eV is the correction for the cell's size, mostly for the ions' polarisation beyond it. The motion and its forces are only those within the cell. By the forces that set off that motion, the phonons' mean energy is 20 meV, and so the Huang–Rhys factor is 52. That makes the band 0.33 eV wide at half its height in the cold, and 0.55 eV at 300 K. The two states' parabolas cross 0.07 eV up, which is the classical barrier to capture without light. Any error in HSE06's gap passes into these energies. Stiff modes rule the phonons' mean energy, so the Huang–Rhys factor is a lower bound. By these energies so much of what the capture frees goes to phonons that it would hardly give light, so its peak and width are only for information. In our tests in GaN, this method's emission peaks were 0.15 to 0.9 eV too low.", "Whether the perfect crystal traps an electron as deeply isn't known.", "These numbers aren't settled, and are only for information. Counted from the valence-band top, the runs put the level (0/−1) at 1.85 eV.", "F₂ and O₂ are taken as no richer than at 1000 K and 1 bar, and all else is at 0 K. With the Fermi level less than 0.52 eV above the valence-band top its energy is below zero, so it would form until it had pushed the Fermi level back. The supercell's shape and volume were held, and the strain around this F reaches its images, so the formation energies may be too high or too low.", "The charge 0 is stable by only 0.16 eV, which is within this method's error, so it may not be stable at all. Only the nearest neighbours are listed, so longer bonds may be left out."]}, "run_times": {"this_property": ["Our DFT code, r²SCAN single point, 6 runs: from 7 s (9 atoms, 48 k-points) to 44 s (54 atoms, 1 k-point, spin-polarised) on 4 vCPUs, summing to 2.5 min.", "Our DFT code, HSE06 single point with band energies (9 atoms, 54 k-points, bands at 4 k-points): 1.7 min on 16 vCPUs (Intel Xeon).", "Our DFT code, r²SCAN single point with band energies (9 atoms, 108 k-points, bands at 4 k-points): 9 s on 4 vCPUs (Intel Xeon 6975P-C).", "Our DFT code, r²SCAN DFPT Γ-point phonons, permittivity and Born charges with their ground state (9 atoms, 81 k-points, further k-points of its own for the field's response): 54 s on 16 vCPUs (AMD EPYC).", "Our DFT code, r²SCAN DFPT Γ-point phonons with their ground state (9 atoms, 300 k-points): 41 s on 16 vCPUs (AMD EPYC).", "pydefect, finite-size charge corrections, 14 runs: 2 to 4 s each on 4 vCPUs, summing to 31 s.", "Our DFT code, r²SCAN single point with band energies (9 atoms, 108 k-points, bands at 16 k-points): 11 s on 4 vCPUs (Intel Xeon).", "Its runs, timed or not, include those on the perfect crystal, and any on an element, but not those behind its hull of competing phases."]}}